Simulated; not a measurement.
{"formula": "NbV3O10", "space_group": "P-4m2", "property": "surface energy and band edges", "of": {"face": "(0 0 1)", "termination": "2 O, with 3 O at 0.11 Å beneath it as cut"}, "method": {"name": "r²SCAN+rVV10 on a slab, with HSE06 for the band edges that are marked so", "program": "dft", "known_error": "In our tests on ten faces, ionisation energies were on average 0.4 eV off in HSE06 and 0.8 in r²SCAN, and up to 1.1 and 1.7 too low (MgO), and seven faces' affinities 0.3 and 0.4 eV off on average, and up to 0.9 and 1.2; the surface energy is untested."}, "notes": ["Layers, chains or molecules can stay where the learned potential left them, with forces under the limit, so the outer atoms' moves are unsure.", "The cut breaks no bond between nearest neighbours.", "The slab is bare and stoichiometric. A learned potential (PET-OMat) chose its cut and starting positions, from which r²SCAN+rVV10 relaxed it, with its middle held. A reconstruction may have been missed.", "The remaining notes are on the crystal's structure and ground state.", "The gap in r²SCAN+rVV10 is typically 20 to 30% too narrow, by our tests."], "values": {"surface_energy_J_per_m2": 0.21, "cleavage_energy_meV_per_A2": 26.1, "ionisation_energy_eV": 7.7, "electron_affinity_eV": 6.19, "ionisation_energy_hse06_eV": 8.39, "electron_affinity_hse06_eV": 5.78, "gap_at_face_eV": 1.51, "tensile_surface_stress_averaged_over_directions_N_per_m": 0.6, "outer_atoms_move_out_from_slab_middle_A": {"O": 0.06}}, "structure": {"cell": {"a": 6.606, "c": 4.111}, "sites": [["Nb", "1a", 0, 0, 0], ["V", "1b", 0.5, 0.5, 0], ["V", "2g", 0, 0.5, 0.1527], ["O", "2g", 0, 0.5, 0.7663], ["O", "4j", 0.2278, 0, 0.7417], ["O", "4k", 0.2836, 0.5, 0.2299]], "relaxed_in": "r²SCAN+rVV10", "starting_structure": "a calculated one from the Materials Project", "slab": {"atoms": 70, "thickness_A": 20.6, "surface_cell": {"a": 6.61, "b": 6.61, "gamma": 90.0}}}, "ground_state": {"method": "r²SCAN+rVV10", "program": "dft", "energy_above_hull_meV_per_atom": 98, "magnetic_order": "none"}, "run_times": {"this_property": ["The learned potential PET-OMat, first guess at the structure, which DFT may not use (14 atoms): 13 s on 4 vCPUs (Intel Xeon).", "The learned potential PET-OMat, screening and relaxations of candidate slabs, 2 runs (at most 128 atoms): 2.6 min (1 face) and 12 min (13 faces) on 16 vCPUs (AMD EPYC).", "r²SCAN+rVV10 relaxation in a fixed cell, 6 runs (cell with vacuum): from 19 s (42 atoms, 9 k-points, 7 steps) to 3.2 min (126 atoms, 6 k-points, 11 steps) on 16 vCPUs (AMD EPYC), summing to 9.5 min.", "r²SCAN+rVV10 single point, 3 runs: from 11 s (14 atoms, 96 k-points) to 44 s (42 atoms, 16 k-points, cell with vacuum) on 4 vCPUs, summing to 77 s.", "r²SCAN+rVV10 single point, 10 runs: from 9 s (14 atoms, 104 k-points) to 99 s (126 atoms, 8 k-points, cell with vacuum) on 16 vCPUs (AMD EPYC), summing to 8.6 min.", "r²SCAN+rVV10 single point with band energies, 3 runs (cell with vacuum): from 33 s (70 atoms, 16 k-points, bands at 10 k-points) to 3.6 min (126 atoms, 8 k-points, bands at 14 k-points) on 16 vCPUs (AMD EPYC), summing to 6.7 min.", "r²SCAN+rVV10 single point with band energies (14 atoms, 54 k-points, bands at 1 k-point): 8 s on 4 vCPUs (AMD EPYC).", "HSE06 single point (14 atoms, 54 k-points): 10 s on 16 vCPUs (AMD EPYC).", "HSE06 single point, 3 runs (cell with vacuum): from 21 s (42 atoms, 4 k-points) to 86 s (84 atoms, 2 k-points) on 16 vCPUs (AMD EPYC), summing to 2.8 min.", "Together these used 11 vCPU-hours.", "These runs were for 3 cuts of its faces together."]}}